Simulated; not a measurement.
{"formula": "RbCrSe2", "space_group": "R-3m", "property": "magnetic ground state among collinear orders", "method": {"name": "r²SCAN+rVV10", "program": "dft", "known_error": "On insulators without a U in our tests, it told rightly whether a magnet has a net moment or is an antiferromagnet in 124 of 135, missed measured ordered moments by 0.4 μB on average, and gave an order to 9 of 22 that really have none. Its competing phases and elements may have used any of our builds. Put on one zero, their energies agreed within 0.13 meV per atom in nine of ten, but about one magnetic run in fifty ended in another state."}, "notes": ["The moments are spins alone, and a site's is that within a sphere whose radius is about 0.4 of its atom's shortest bond.", "Without a U, the gap in r²SCAN+rVV10 of a compound with moments on an open d shell can be several times too narrow."], "caution": "Some of these results are doubtful; see the notes after them.", "structure": {"cell": {"a": 3.837, "c": 22.955}, "sites": [["Rb", "3a", 0, 0, 0], ["Cr", "3b", 0, 0, 0.5], ["Se", "6c", 0, 0, 0.2244]], "relaxed_in": "r²SCAN+rVV10", "starting_structure": "a calculated one from the Alexandria database"}, "values": {"magnetic_order": "ferromagnetic", "kind_of_order_is_decided_in_this_method": false, "net_moment_μB_per_formula_unit": 3.0, "magnetisation_T": 0.36, "site_moments_μB": {"Cr": 3.0, "Se": -0.11}, "list_of_orders": [{"order": "spins opposed in none of the Cr–Cr pairs at 3.84 Å, none at 6.65 Å and all at 7.97 Å", "energy_meV_per_magnetic_atom": -0.2}, {"order": "parallel spins", "energy_meV_per_magnetic_atom": 0}, {"order": "spins opposed in none of the Cr–Cr pairs at 3.84 Å, none at 6.65 Å and half at 7.97 Å", "energy_meV_per_magnetic_atom": 0.0}, {"order": "spins opposed in 1/3 of the Cr–Cr pairs at 3.84 Å, 2/3 at 6.65 Å and 1/6 at 7.97 Å", "energy_meV_per_magnetic_atom": 24}]}, "ground_state": {"method": "r²SCAN+rVV10", "program": "dft", "energy_above_hull_meV_per_atom": 0}, "notes_on_the_results": {"notes": ["By their coarse meshes of k-points, the list's energies can be several meV off.", "Only estimates put some other structures of this formula higher, so one may still be lower. They rest partly on a stored DFT result in the DFT code's r²SCAN, shifted by a fit to the scale of the DFT code's r²SCAN+rVV10, and partly on a structure that a learned potential relaxed, and DFT didn't.", "The magnetic order is undecided, since the lowest states are too close to rank with confidence. One of them has opposed spins and no net moment, and the values are for another.", "No state is clearly lower than this one, of those found from eight collinear starts. The list's distances and energies, per Cr, are from rougher runs with fewer k-points, on the structure relaxed from parallel spins. With the full k-points, and relaxed only where that promised a gain, the best other state lies 0.1 meV per Cr lower. That is so slight that parallel spins are shown by convention. The gap depends on the order: in r²SCAN+rVV10 and on the same k-points, another state, with opposed spins and no net moment, has a gap that is 0.12 eV wider. The list leaves out further states, from +52 up."]}}